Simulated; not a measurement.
{"formula": "Zn3PI3", "space_group": "Pm", "property": "orbital make-up of the electronic states", "method": {"name": "r²SCAN+rVV10, with Löwdin's projections of the states", "program": "our DFT code", "known_error": "In our tests on 61 crystals, our DFT code and VASP agreed within 0.05 eV on a centre and 1 point on a share nine times in ten, but another choice of orbitals often changes a share by 10 to 60% of itself, and typically moves a centre by 0.1 eV, or by 0.3 for an early metal's d and 0.7 for a metal's p."}, "notes": ["Our DFT code projects the states on free atoms' orbitals, made orthogonal by Löwdin's method, and our own script averages over energy, so counts and shares are approximate.", "A shell's centre is the mean energy of the middle 80% of its filled states, over all its element's atoms, and its marks are the means around their 10% and 90% points. Its count includes its share of the bonds, so a formally empty shell has one too.", "In our tests against measurement (in arXiv:1505.05245 and arXiv:2007.11150), r²SCAN put the d states of Zn and Cd 1.6 to 3.2 eV too high.", "Energies are from the valence-band top, and states are counted down to −17 eV. A shell may have gaps between its marks, so its centre is a mean and needn't be a level. Weight in a distant band can pull a mark far out, and the centre too.", "The shares of the highest filled and the lowest empty state are means over any states that are degenerate with them. Those within 0.3 eV can differ, since a flatter band nearby can outweigh that state.", "These states are calculated without spin–orbit coupling, which would split I 5p.", "The remaining notes are on the crystal's structure and ground state.", "The gap in r²SCAN+rVV10 is typically 20 to 30% too narrow, by our tests.", "With spin–orbit coupling a gap in r²SCAN+rVV10 is usually too narrow, so it needn't be nearer the real one than the gap without."], "caution": "Some of these results are doubtful; see the notes after them.", "structure": {"cell": {"a": 6.858, "b": 4.112, "c": 7.256, "beta": 90.15}, "sites": [["Zn", "1a", 0, 0, 0], ["Zn", "1a", 0.4563, 0, 0.7357], ["Zn", "1b", 0.0295, 0.5, 0.5956], ["P", "1a", 0.1235, 0, 0.7078], ["I", "1a", 0.6235, 0, 0.0592], ["I", "1b", 0.1303, 0.5, 0.2142], ["I", "1b", 0.6257, 0.5, 0.547]], "relaxed_in": "r²SCAN+rVV10", "starting_structure": "a calculated one, made by putting other elements into a structure from the Materials Project or the Crystallography Open Database and relaxing it with the learned potential PET-OMat"}, "values": {"filled_shells": {"Zn 3d": {"electrons_per_atom": 10.0, "centre_eV": -6.49, "lower_mark_eV": -6.7, "upper_mark_eV": -6.1}, "P 3p": {"electrons_per_atom": 4.7, "centre_eV": -1.85, "lower_mark_eV": -5.3, "upper_mark_eV": -0.5}, "I 5p": {"electrons_per_atom": 5.5, "centre_eV": -2.36, "lower_mark_eV": -4.7, "upper_mark_eV": -0.9}}, "shares_within_0.3_eV_of_the_valence_band_top_percent": {"P 3p": 52, "I 5p": 38, "Zn 3d": 5, "the rest": 5}, "shares_within_0.3_eV_of_the_conduction_band_bottom_percent": {"I 5p": 10, "P 3p": 3, "Zn 3d": 1, "the rest": 87}, "shares_of_the_highest_filled_state_percent": {"P 3p": 63, "I 5p": 28, "Zn 3d": 6, "the rest": 3}, "shares_of_the_lowest_empty_state_percent": {"I 5p": 7, "P 3p": 1, "Zn 3d": 1, "the rest": 92}}, "ground_state": {"method": "r²SCAN+rVV10", "program": "our DFT code", "energy_above_hull_meV_per_atom": 0, "magnetic_order": "none"}, "notes_on_the_results": {"notes": ["The rest of the states lies in shells that aren't named, such as most elements' outer s, or in no orbital, as between the atoms. At the conduction-band bottom it is so large that the named shells are a poor description. Most metals' empty p shells aren't projected on, so their neighbours' counts and shares take in part of that weight."]}, "run_times": {"this_property": ["Our DFT code, r²SCAN+rVV10 single point with density of states (7 atoms, 96 k-points, 896-point k-mesh for the density of states): 61 s on 16 vCPUs (Intel Xeon)."]}}